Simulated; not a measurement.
{"material": "amorphous SiO₂/largely crystalline HfO₂ with an oxide layer of Ta", "family": "dipole layers between amorphous silica and largely crystalline hafnia", "design": {"dopant": "Ta", "codopant": null, "share": 50}, "added_cations_1e14_per_cm2": {"Ta": 7.26}, "method": "Learned potentials made this structure. NEP89 quenched the two films, and PET-MAD relaxed them, and then, with every mass set to 25 u, melted the middle of the stack at 5000 K, held it at 3200 K for 4.5 ps, cooled it to 1400 K in 9 ps and then to 100 K, and relaxed it. r²SCAN at 500 eV (PAW, Γ point, dipole correction) then relaxed it for up to 12 steps, towards 0.12 eV/Å. Atoms tagged 0 stayed where the potentials put them, and those tagged 2 moved as one body. The undoped stacks' and crystalline oxides' values were calculated beforehand in the DFT code, with the same PAW files. A threshold shift is the vacuum step of a blank, which is the same stack with a layer of HfO₂, less this stack's.", "check_against_measurements": "This method missed its check: for six elements, differences between mean shifts were 0.32 V off, where 0.25 was allowed and predicting no change gives 0.44. That supports a large change's direction, and not its size. The other quantities are unchecked.", "limits": "There is no silicon channel, gate metal or fixed charge, and the layer was put at the interface by hand. The potentials have no explicit long-range electrostatics. PET-MAD's energies favour large dipoles more than r²SCAN's do, so it probably exaggerates differences between layers. The slab's free faces can set its gap. The melt's height is fixed by an assumed volume for each oxide, which the added thickness mostly repeats.", "note": "This is one small glass. Its step scatters from glass to glass by 0.6 to 1.2 V, depending on the layer, so only the mean of many is a prediction. A state's shares are as the DFT code divides it among the atoms, and another division would give other shares.", "zero_of_the_shifts": "The blank only adds HfO₂ to HfO₂, which should shift nothing, yet its vacuum step lies 0.26 ± 0.05 V from that of the stack with no layer, for an unknown cause. So the zero of these shifts is unsure by about that much, and those from the blank were mostly more negative than the measured ones. This layer's mean shift is negative from the blank and positive from the stack with no layer, so the calculation doesn't show which way it moves a threshold.", "threshold_shift_of_all_cells_V": {"mean": -0.119, "standard_error": 0.067, "cells": 127, "mean_from_the_stack_with_no_layer": 0.142}, "r2SCAN": {"vacuum_step_hafnia_less_silica_eV": -1.946, "slab_gap_eV": 3.636, "highest_filled_state_shares": {"O": 0.95, "Si": 0.0, "Hf": 0.05, "Ta": 0.0}, "lowest_empty_state_shares": {"O": 0.37, "Si": 0.0, "Hf": 0.38, "Ta": 0.25}, "threshold_shift_V": 0.121, "largest_force_left_eV_per_angstrom": 0.04, "dopants": {"Ta": {"effective_coordination_number": 5.0, "oxygen_bond_angstrom": 1.932, "share_of_its_oxygens_on_Si": 0.34, "share_of_its_oxygens_on_Hf": 0.57}}, "Si_O_Si_bridges": 41, "oxygens_on_one_Si": 14, "O_O_bonds": 0}, "structure_from_the_learned_potentials": {"cell_angstrom": [10.5, 10.5, 30.0], "elements": "O Si O O O O O O Si Si O O O Si O O O Si O O Si O O O Si Si O Si Si Si Si O O O O O O Si Si O Si O Si O O O O O Si Si O O O Si O O O Si O O Si O Si O O Si Si O O O O O Hf O O O Hf O O O O O O O O O Hf O Hf O O O O O O O Hf O O O O O Hf O Hf O O O Hf O Hf Hf Hf O O O Hf O Hf Hf O O O Hf Hf O Hf O Hf O O Hf O O O Hf O Hf Hf Hf O Hf O O O O O O O O O O Ta O Ta O O O Ta O O Ta O O Ta Ta Ta O O O O Ta", "tags": "1100001100011111010100011011000110001000100101011100010010010101011010002121112222112222121221221112211112122222121211112112212221221111121221111111111111111111111111111111", "positions_angstrom": [[8.15, 5.056, 13.889], [0.684, 1.305, 9.459], [7.84, 9.416, 5.864], [8.157, 5.403, 7.653], [1.144, 0.239, 6.111], [3.814, 4.537, 5.851], [7.295, 8.909, 10.482], [6.848, 0.909, 9.858], [5.002, 1.686, 6.386], [2.759, 5.348, 6.814], [5.724, 2.92, 5.64], [5.706, 0.335, 12.842], [4.872, 9.825, 10.528], [4.52, 9.961, 12.12], [7.874, 6.655, 11.638], [1.393, 10.292, 17.102], [7.448, 3.324, 9.162], [7.207, 5.624, 12.695], [1.737, 1.59, 8.233], [3.103, 0.106, 12.513], [8.158, 5.497, 6.026], [0.932, 2.723, 5.913], [3.029, 6.828, 6.232], [9.36, 4.8, 10.094], [9.792, 9.577, 13.749], [9.995, 9.21, 8.916], [9.784, 8.354, 10.277], [10.26, 3.882, 11.125], [6.322, 9.556, 6.43], [4.019, 7.942, 6.848], [8.679, 4.283, 8.704], [5.052, 5.555, 10.26], [6.428, 6.07, 20.792], [1.177, 5.092, 6.713], [6.14, 9.698, 8.048], [0.122, 8.522, 5.868], [1.748, 2.284, 12.782], [4.744, 5.787, 8.71], [5.435, 4.437, 6.095], [9.903, 0.354, 8.966], [5.055, 4.207, 11.224], [5.652, 0.36, 5.77], [0.051, 3.935, 6.491], [3.818, 2.286, 17.249], [9.838, 3.474, 7.885], [5.126, 2.893, 10.295], [8.956, 8.503, 7.904], [1.435, 0.516, 10.66], [1.642, 0.748, 12.257], [6.226, 2.279, 9.276], [4.578, 7.365, 8.285], [5.369, 8.294, 6.016], [9.338, 4.465, 5.537], [8.499, 8.123, 11.256], [8.583, 6.984, 5.626], [2.973, 9.179, 6.757], [0.23, 2.659, 10.185], [1.333, 9.26, 6.714], [5.412, 1.902, 7.932], [0.966, 4.699, 11.838], [9.041, 8.372, 6.282], [7.109, 7.273, 16.124], [1.845, 1.586, 6.613], [8.436, 10.298, 14.311], [5.596, 4.886, 7.657], [5.032, 1.176, 17.337], [6.283, 9.903, 9.682], [3.397, 1.702, 6.204], [0.403, 0.034, 13.031], [3.217, 5.222, 8.397], [0.969, 8.95, 8.271], [6.674, 5.241, 5.396], [6.542, 7.828, 24.177], [6.84, 9.748, 20.504], [10.498, 6.09, 24.551], [1.285, 2.566, 20.433], [5.756, 8.472, 16.873], [4.212, 4.733, 18.626], [2.44, 9.586, 24.598], [5.245, 9.577, 24.547], [2.759, 4.331, 22.774], [0.039, 4.342, 22.587], [1.314, 5.757, 20.06], [9.356, 2.532, 21.003], [2.441, 6.08, 24.592], [8.015, 0.832, 22.786], [6.541, 0.829, 24.174], [7.687, 9.582, 24.604], [0.123, 4.166, 20.463], [0.046, 0.833, 22.591], [9.713, 4.6, 18.705], [10.491, 2.593, 24.541], [2.765, 0.831, 22.783], [5.89, 9.465, 15.138], [5.296, 7.823, 22.589], [8.017, 7.836, 22.793], [2.779, 9.475, 18.668], [4.188, 9.732, 20.614], [8.777, 4.054, 16.032], [5.288, 4.328, 22.581], [2.435, 2.585, 24.593], [10.019, 8.09, 18.728], [5.45, 0.754, 20.513], [7.387, 7.614, 19.163], [5.187, 4.338, 20.438], [0.047, 7.847, 22.598], [9.589, 0.881, 18.863], [8.011, 4.337, 22.781], [3.879, 6.08, 23.064], [7.682, 2.582, 24.592], [9.129, 6.086, 23.077], [1.291, 4.334, 24.171], [2.939, 6.341, 19.005], [5.294, 0.824, 22.586], [9.669, 9.588, 20.883], [5.244, 6.073, 24.543], [0.283, 7.635, 20.513], [0.467, 4.172, 14.616], [5.722, 7.892, 20.402], [7.095, 5.375, 15.84], [5.24, 2.581, 24.54], [6.018, 6.308, 13.633], [3.8, 4.099, 12.218], [1.297, 7.836, 24.181], [1.292, 0.835, 24.175], [3.96, 6.134, 20.849], [3.88, 9.581, 23.069], [7.687, 6.079, 24.602], [9.125, 2.586, 23.067], [9.397, 6.062, 20.942], [10.497, 9.594, 24.562], [3.875, 2.582, 23.063], [5.737, 1.522, 18.738], [6.985, 3.785, 20.025], [4.527, 7.81, 18.676], [0.124, 4.569, 16.785], [1.995, 7.886, 17.559], [6.537, 4.33, 24.169], [8.342, 9.42, 18.949], [9.133, 9.586, 23.081], [2.766, 7.834, 22.786], [7.872, 5.477, 19.434], [4.381, 2.524, 20.975], [4.164, 7.545, 15.726], [6.878, 9.823, 17.733], [9.379, 9.721, 17.014], [5.911, 1.412, 16.001], [2.149, 8.078, 20.046], [4.277, 10.218, 17.467], [1.605, 0.132, 19.776], [0.114, 8.777, 14.91], [5.148, 4.823, 15.854], [3.672, 4.057, 16.69], [10.232, 6.548, 16.518], [4.296, 7.051, 13.997], [0.671, 2.673, 17.435], [2.137, 5.127, 17.262], [9.932, 1.654, 15.324], [9.16, 3.194, 14.278], [7.054, 5.162, 17.739], [4.376, 8.458, 12.763], [0.241, 8.301, 16.785], [2.806, 6.016, 13.686], [7.523, 2.294, 14.145], [2.136, 4.102, 13.294], [6.689, 0.499, 14.466], [0.142, 1.03, 20.515], [9.086, 8.61, 12.666], [6.484, 4.378, 11.975], [2.928, 3.618, 15.013], [9.437, 3.233, 12.377], [10.462, 1.004, 17.026]]}, "structure_after_r2SCAN": {"cell_angstrom": [10.5, 10.5, 30.0], "elements": "O Si O O O O O O Si Si O O O Si O O O Si O O Si O O O Si Si O Si Si Si Si O O O O O O Si Si O Si O Si O O O O O Si Si O O O Si O O O Si O O Si O Si O O Si Si O O O O O Hf O O O Hf O O O O O O O O O Hf O Hf O O O O O O O Hf O O O O O Hf O Hf O O O Hf O Hf Hf Hf O O O Hf O Hf Hf O O O Hf Hf O Hf O Hf O O Hf O O O Hf O Hf Hf Hf O Hf O O O O O O O O O O Ta O Ta O O O Ta O O Ta O O Ta Ta Ta O O O O Ta", "tags": "1100001100011111010100011011000110001000100101011100010010010101011010002121112222112222121221221112211112122222121211112112212221221111121221111111111111111111111111111111", "positions_angstrom": [[8.251, 5.231, 13.746], [0.685, 1.314, 9.439], [7.84, 9.416, 5.864], [8.157, 5.403, 7.653], [1.144, 0.239, 6.111], [3.814, 4.537, 5.851], [7.284, 8.957, 10.464], [6.866, 0.925, 9.847], [5.002, 1.686, 6.386], [2.759, 5.348, 6.814], [5.724, 2.92, 5.64], [5.714, 0.517, 12.652], [4.834, 9.884, 10.455], [4.517, 10.07, 12.046], [7.911, 6.688, 11.485], [1.621, 10.598, 16.841], [7.448, 3.324, 9.162], [7.255, 5.685, 12.555], [1.737, 1.59, 8.233], [3.107, 0.18, 12.507], [8.158, 5.497, 6.026], [0.932, 2.723, 5.913], [3.029, 6.828, 6.232], [9.401, 4.856, 10.041], [9.789, 9.724, 13.612], [9.995, 9.21, 8.916], [9.804, 8.387, 10.283], [10.352, 3.963, 11.033], [6.322, 9.556, 6.43], [4.019, 7.942, 6.848], [8.679, 4.283, 8.704], [5.082, 5.573, 10.25], [6.685, 6.444, 20.583], [1.177, 5.092, 6.713], [6.14, 9.698, 8.048], [0.122, 8.522, 5.868], [1.79, 2.385, 12.724], [4.744, 5.787, 8.71], [5.435, 4.437, 6.095], [9.903, 0.354, 8.966], [5.124, 4.223, 11.197], [5.652, 0.36, 5.77], [0.051, 3.935, 6.491], [3.959, 2.545, 17.193], [9.838, 3.474, 7.885], [5.129, 2.9, 10.283], [8.956, 8.503, 7.904], [1.519, 0.569, 10.602], [1.672, 0.852, 12.189], [6.228, 2.283, 9.268], [4.578, 7.365, 8.285], [5.369, 8.294, 6.016], [9.338, 4.465, 5.537], [8.495, 8.179, 11.218], [8.583, 6.984, 5.626], [2.973, 9.179, 6.757], [0.246, 2.68, 10.148], [1.333, 9.26, 6.714], [5.412, 1.902, 7.932], [1.089, 4.78, 11.68], [9.041, 8.372, 6.282], [7.265, 7.53, 15.81], [1.845, 1.586, 6.613], [8.486, 10.525, 14.165], [5.596, 4.886, 7.657], [5.201, 1.467, 17.135], [6.271, 9.935, 9.661], [3.397, 1.702, 6.204], [0.355, 0.18, 12.854], [3.217, 5.222, 8.397], [0.969, 8.95, 8.271], [6.674, 5.241, 5.396], [6.805, 8.23, 23.932], [7.059, 10.116, 20.245], [10.761, 6.491, 24.305], [1.511, 2.942, 20.168], [5.966, 8.721, 16.667], [4.392, 5.063, 18.418], [2.703, 9.988, 24.352], [5.508, 9.979, 24.302], [3.021, 4.732, 22.528], [0.302, 4.743, 22.342], [1.558, 6.138, 19.847], [9.591, 2.929, 20.758], [2.704, 6.482, 24.346], [8.277, 1.233, 22.541], [6.803, 1.231, 23.928], [7.949, 9.984, 24.358], [0.376, 4.548, 20.226], [0.308, 1.234, 22.345], [9.918, 4.949, 18.498], [10.753, 2.995, 24.296], [3.027, 1.232, 22.537], [5.938, 9.721, 14.948], [5.558, 8.224, 22.344], [8.28, 8.237, 22.548], [2.962, 9.828, 18.42], [4.415, 10.118, 20.387], [8.9, 4.319, 15.914], [5.551, 4.729, 22.336], [2.697, 2.987, 24.347], [10.207, 8.421, 18.53], [5.681, 1.13, 20.268], [7.579, 7.973, 18.903], [5.432, 4.724, 20.2], [0.31, 8.248, 22.352], [9.764, 1.246, 18.641], [8.274, 4.738, 22.535], [4.142, 6.482, 22.819], [7.944, 2.984, 24.347], [9.392, 6.487, 22.832], [1.554, 4.736, 23.925], [3.154, 6.69, 18.748], [5.557, 1.226, 22.341], [9.905, 9.983, 20.658], [5.506, 6.475, 24.297], [0.524, 8.012, 20.287], [0.562, 4.411, 14.463], [5.928, 8.238, 20.17], [7.203, 5.619, 15.664], [5.502, 2.982, 24.294], [6.068, 6.391, 13.457], [3.899, 4.161, 12.22], [1.559, 8.237, 23.935], [1.554, 1.236, 23.93], [4.222, 6.544, 20.605], [4.143, 9.983, 22.824], [7.949, 6.48, 24.356], [9.387, 2.988, 22.822], [9.64, 6.453, 20.706], [10.759, 9.995, 24.316], [4.138, 2.983, 22.818], [6.016, 1.818, 18.474], [7.224, 4.156, 19.792], [4.744, 8.141, 18.447], [0.294, 4.86, 16.567], [2.185, 8.192, 17.337], [6.799, 4.732, 23.924], [8.53, 9.777, 18.704], [9.396, 9.988, 22.836], [3.028, 8.235, 22.54], [8.104, 5.853, 19.202], [4.634, 2.914, 20.731], [4.337, 7.716, 15.608], [7.112, 10.122, 17.426], [9.61, 10.04, 16.82], [5.948, 1.708, 15.736], [2.38, 8.449, 19.806], [4.494, 10.498, 17.268], [1.792, 0.511, 19.499], [0.201, 8.97, 14.729], [5.254, 5.024, 15.668], [3.789, 4.287, 16.55], [10.369, 6.831, 16.368], [4.369, 7.144, 13.897], [0.883, 2.985, 17.218], [2.295, 5.44, 17.08], [10.062, 1.895, 15.161], [9.227, 3.396, 14.172], [7.153, 5.575, 17.567], [4.444, 8.574, 12.705], [0.419, 8.573, 16.596], [2.852, 6.138, 13.603], [7.599, 2.52, 14.01], [2.199, 4.221, 13.2], [6.728, 0.732, 14.248], [0.345, 1.414, 20.274], [9.034, 8.668, 12.646], [6.578, 4.385, 11.898], [2.989, 3.754, 14.935], [9.528, 3.372, 12.298], [10.683, 1.303, 16.842]]}, "run_times": ["melt and quench of 2 cells with the learned potential PET-MAD, 64 runs (172 atoms): 2,169 to 5,211 s each on 4 vCPUs (AMD EPYC, Intel Xeon).", "r²SCAN relaxation, 128 runs (172 atoms): 123 to 933 s each on 16 vCPUs (AMD EPYC, Intel Xeon).", "HSE06 single point, 4 runs (172 atoms): 501 to 856 s each on 16 vCPUs (AMD EPYC, Intel Xeon)."]}